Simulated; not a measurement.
{"material": "amorphous SiO₂/largely crystalline HfO₂ with an oxide layer of 75% V and 25% Nb", "family": "dipole layers between amorphous silica and largely crystalline hafnia", "design": {"dopant": "V", "codopant": "Nb", "share": 25}, "added_cations_1e14_per_cm2": {"Nb": 1.81, "V": 5.44}, "method": "Learned potentials made this structure. NEP89 quenched the two films, and PET-MAD relaxed them, and then, with every mass set to 25 u, melted the middle of the stack at 5000 K, held it at 3200 K for 4.5 ps, cooled it to 1400 K in 9 ps and then to 100 K, and relaxed it. r²SCAN at 500 eV (PAW, Γ point, dipole correction) then relaxed it for up to 12 steps, towards 0.12 eV/Å. Atoms tagged 0 stayed where the potentials put them, and those tagged 2 moved as one body. The undoped stacks' and crystalline oxides' values were calculated beforehand in the DFT code, with the same PAW files. A threshold shift is the vacuum step of a blank, which is the same stack with a layer of HfO₂, less this stack's.", "check_against_measurements": "This method missed its check: for six elements, differences between mean shifts were 0.32 V off, where 0.25 was allowed and predicting no change gives 0.44. That supports a large change's direction, and not its size. The other quantities are unchecked. No measured shift was compared for Nb. No measured shift was compared for V.", "limits": "There is no silicon channel, gate metal or fixed charge, and the layer was put at the interface by hand. The potentials have no explicit long-range electrostatics. PET-MAD's energies favour large dipoles more than r²SCAN's do, so it probably exaggerates differences between layers. The slab's free faces can set its gap. The melt's height is fixed by an assumed volume for each oxide, which the added thickness mostly repeats.", "note": "This is one small glass. Its step scatters from glass to glass by 0.6 to 1.2 V, depending on the layer, so only the mean of many is a prediction. A state's shares are as the DFT code divides it among the atoms, and another division would give other shares.", "zero_of_the_shifts": "The blank only adds HfO₂ to HfO₂, which should shift nothing, yet its vacuum step lies 0.26 ± 0.05 V from that of the stack with no layer, for an unknown cause. So the zero of these shifts is unsure by about that much, and those from the blank were mostly more negative than the measured ones.", "threshold_shift_of_all_cells_V": {"mean": -0.271, "standard_error": 0.072, "cells": 125, "mean_from_the_stack_with_no_layer": -0.012}, "r2SCAN": {"vacuum_step_hafnia_less_silica_eV": -1.544, "slab_gap_eV": 2.237, "highest_filled_state_shares": {"Si": 0.0, "O": 0.96, "Hf": 0.03, "V": 0.01, "Nb": 0.0}, "lowest_empty_state_shares": {"Si": 0.0, "O": 0.2, "Hf": 0.01, "V": 0.78, "Nb": 0.01}, "threshold_shift_V": -0.321, "largest_force_left_eV_per_angstrom": 0.113, "dopants": {"Nb": {"effective_coordination_number": 4.38, "oxygen_bond_angstrom": 1.912, "share_of_its_oxygens_on_Si": 0.11, "share_of_its_oxygens_on_Hf": 0.89}, "V": {"effective_coordination_number": 3.75, "oxygen_bond_angstrom": 1.723, "share_of_its_oxygens_on_Si": 0.14, "share_of_its_oxygens_on_Hf": 0.52}}, "Si_O_Si_bridges": 45, "oxygens_on_one_Si": 6, "O_O_bonds": 0}, "structure_from_the_learned_potentials": {"cell_angstrom": [10.5, 10.5, 30.0], "elements": "Si O O O O Si O Si O O O O O O O O Si O O O O Si Si O Si Si Si Si O O O O O O O O O Si O O O Si Si O O O Si O Si Si Si Si O O Si O O O O O O O Si Si O O Si Si O Si O O O O O O O Hf O O O O O O Hf Hf Hf Hf Hf Hf Hf O O Hf Hf Hf Hf Hf Hf Hf Hf Hf Hf O O O O O Hf O O O Hf O O Hf O O O O O O O O O O O O O Hf O O Hf O O O O O Hf O O O O O O O O V Nb O V O O O V V O O O O O O O V V O Nb O O O O O", "tags": "0000011001100101111111111000100010000001101111100111010010010100111111102211121211121211122221211111122122122111212211122212221222112222111221121111111111111111111111111111", "positions_angstrom": [[9.438, 1.567, 7.366], [3.667, 6.087, 7.526], [10.252, 8.343, 5.746], [7.912, 2.169, 7.519], [0.241, 3.894, 8.647], [1.977, 8.521, 13.099], [5.094, 4.08, 13.834], [0.986, 3.529, 7.274], [6.335, 0.138, 7.281], [6.873, 5.482, 11.493], [5.207, 10.356, 11.076], [3.45, 8.221, 9.049], [4.907, 9.695, 5.389], [1.085, 9.886, 13.267], [9.073, 8.654, 8.245], [1.058, 4.737, 13.264], [0.418, 5.856, 12.309], [7.547, 1.142, 11.342], [0.712, 5.468, 10.751], [5.286, 9.513, 13.648], [3.204, 8.896, 12.108], [6.429, 6.866, 10.748], [7.977, 1.748, 12.787], [0.994, 7.34, 12.55], [10.108, 4.925, 9.685], [6.342, 1.71, 7.636], [2.511, 9.424, 8.459], [1.383, 8.343, 5.949], [4.088, 9.583, 16.13], [2.467, 2.821, 7.396], [5.47, 8.047, 7.329], [5.261, 2.635, 6.82], [3.007, 5.581, 16.441], [9.355, 0.16, 6.586], [1.267, 4.969, 6.6], [10.402, 2.577, 6.51], [9.43, 6.233, 8.986], [3.481, 10.419, 5.801], [10.253, 1.352, 8.76], [1.764, 10.315, 9.532], [5.506, 6.529, 9.437], [2.72, 5.62, 6.279], [4.523, 2.795, 12.994], [8.931, 4.138, 10.483], [5.96, 1.719, 9.236], [5.546, 7.79, 11.706], [1.953, 3.443, 13.59], [7.583, 8.795, 6.0], [6.082, 9.27, 6.465], [5.998, 1.247, 10.78], [4.823, 9.165, 12.161], [9.177, 7.837, 9.578], [2.229, 6.995, 5.515], [0.324, 0.995, 11.265], [9.071, 9.065, 6.657], [2.196, 9.582, 5.23], [1.12, 2.056, 13.626], [1.453, 8.596, 7.555], [3.56, 4.339, 5.613], [7.793, 7.695, 10.388], [3.37, 10.364, 7.441], [10.072, 9.117, 10.29], [4.518, 7.212, 8.338], [3.714, 2.834, 6.3], [8.415, 8.987, 13.86], [9.294, 5.755, 12.523], [0.454, 0.81, 12.863], [8.244, 4.69, 11.853], [3.067, 3.248, 12.427], [0.215, 0.144, 9.893], [5.403, 2.451, 11.691], [3.457, 1.497, 5.37], [0.254, 9.827, 22.743], [3.758, 2.053, 22.951], [8.059, 3.363, 12.781], [5.433, 1.484, 17.064], [1.937, 2.877, 17.422], [7.257, 0.581, 24.332], [8.812, 3.469, 21.097], [7.252, 9.827, 22.745], [5.662, 6.095, 20.941], [3.835, 6.088, 19.243], [7.383, 7.532, 16.152], [5.504, 6.988, 24.763], [8.818, 7.499, 19.12], [3.756, 0.579, 24.33], [7.166, 4.803, 20.583], [7.391, 9.981, 20.673], [2.137, 2.071, 19.401], [2.005, 8.418, 23.228], [9.005, 3.171, 23.247], [9.003, 4.545, 24.716], [2.006, 1.731, 24.767], [8.691, 2.287, 19.372], [5.505, 8.418, 23.227], [0.286, 9.815, 20.525], [0.238, 4.61, 20.526], [3.603, 9.951, 20.703], [5.408, 0.304, 15.162], [3.815, 4.701, 20.673], [5.412, 7.456, 19.436], [7.254, 5.837, 24.342], [3.754, 5.838, 24.341], [5.483, 9.0, 21.094], [9.004, 6.987, 24.762], [5.503, 9.792, 24.694], [5.508, 3.511, 21.136], [2.003, 4.545, 24.716], [5.506, 3.17, 23.248], [5.115, 6.309, 15.28], [7.117, 8.634, 19.24], [2.181, 3.362, 21.051], [0.254, 5.837, 24.34], [2.723, 3.724, 14.993], [3.753, 4.578, 22.762], [0.256, 0.581, 24.33], [5.103, 7.387, 17.392], [9.535, 6.629, 17.41], [2.026, 8.603, 21.103], [0.254, 4.579, 22.761], [5.504, 4.546, 24.716], [7.255, 4.58, 22.761], [9.172, 0.621, 20.488], [0.255, 2.056, 22.952], [9.008, 9.79, 24.695], [2.004, 6.987, 24.761], [7.22, 10.089, 15.922], [3.755, 7.301, 22.946], [0.254, 7.301, 22.944], [9.005, 8.416, 23.228], [9.052, 5.91, 20.403], [10.066, 10.299, 15.684], [2.007, 3.17, 23.247], [9.006, 1.73, 24.769], [7.254, 7.3, 22.944], [7.257, 2.055, 22.953], [9.233, 4.169, 18.366], [4.075, 0.978, 19.5], [2.129, 7.241, 19.346], [5.508, 1.73, 24.77], [2.006, 9.792, 24.696], [0.921, 0.286, 18.536], [8.971, 8.664, 21.068], [3.75, 9.826, 22.742], [0.276, 8.048, 19.43], [9.368, 0.984, 13.314], [3.864, 3.382, 19.05], [9.271, 5.04, 16.943], [5.418, 2.225, 18.688], [1.884, 0.612, 20.836], [6.49, 6.37, 16.662], [6.933, 3.466, 18.998], [3.706, 8.621, 19.256], [1.834, 5.845, 20.839], [10.06, 0.103, 17.395], [4.377, 4.677, 15.359], [2.583, 7.935, 14.489], [9.123, 1.512, 17.554], [4.398, 1.593, 14.052], [9.192, 9.395, 18.092], [7.726, 4.977, 16.205], [2.148, 7.849, 17.326], [7.141, 1.15, 14.044], [8.444, 10.272, 14.769], [1.724, 4.476, 16.973], [0.218, 4.542, 16.033], [3.522, 7.837, 16.163], [5.186, 4.043, 16.591], [0.246, 2.751, 19.639], [6.803, 1.097, 19.633], [7.001, 6.201, 18.598], [1.247, 5.233, 18.47]]}, "structure_after_r2SCAN": {"cell_angstrom": [10.5, 10.5, 30.0], "elements": "Si O O O O Si O Si O O O O O O O O Si O O O O Si Si O Si Si Si Si O O O O O O O O O Si O O O Si Si O O O Si O Si Si Si Si O O Si O O O O O O O Si Si O O Si Si O Si O O O O O O O Hf O O O O O O Hf Hf Hf Hf Hf Hf Hf O O Hf Hf Hf Hf Hf Hf Hf Hf Hf Hf O O O O O Hf O O O Hf O O Hf O O O O O O O O O O O O O Hf O O Hf O O O O O Hf O O O O O O O O V Nb O V O O O V V O O O O O O O V V O Nb O O O O O", "tags": "0000011001100101111111111000100010000001101111100111010010010100111111102211121211121211122221211111122122122111212211122212221222112222111221121111111111111111111111111111", "positions_angstrom": [[9.438, 1.567, 7.366], [3.667, 6.087, 7.526], [10.252, 8.343, 5.746], [7.912, 2.169, 7.519], [0.241, 3.894, 8.647], [1.825, 8.58, 13.016], [4.92, 4.051, 13.953], [0.986, 3.529, 7.274], [6.335, 0.138, 7.281], [6.797, 5.521, 11.504], [5.072, 10.432, 11.09], [3.45, 8.221, 9.049], [4.907, 9.695, 5.389], [0.976, 9.964, 13.256], [9.073, 8.654, 8.245], [0.99, 4.881, 13.314], [0.332, 5.914, 12.28], [7.42, 1.204, 11.32], [0.671, 5.424, 10.769], [5.134, 9.536, 13.65], [3.093, 8.912, 12.064], [6.386, 6.91, 10.751], [7.847, 1.801, 12.761], [0.83, 7.436, 12.424], [10.079, 4.911, 9.68], [6.342, 1.71, 7.636], [2.511, 9.424, 8.459], [1.383, 8.343, 5.949], [3.724, 9.707, 16.029], [2.467, 2.821, 7.396], [5.47, 8.047, 7.329], [5.261, 2.635, 6.82], [2.637, 5.689, 16.341], [9.355, 0.16, 6.586], [1.267, 4.969, 6.6], [10.402, 2.577, 6.51], [9.43, 6.233, 8.986], [3.481, 10.419, 5.801], [10.253, 1.352, 8.76], [1.752, 10.308, 9.538], [5.493, 6.536, 9.44], [2.72, 5.62, 6.279], [4.367, 2.845, 12.971], [8.867, 4.156, 10.462], [5.892, 1.735, 9.218], [5.5, 7.872, 11.672], [1.802, 3.517, 13.562], [7.583, 8.795, 6.0], [6.082, 9.27, 6.465], [5.872, 1.31, 10.772], [4.709, 9.208, 12.143], [9.162, 7.835, 9.575], [2.229, 6.995, 5.515], [0.241, 1.017, 11.237], [9.071, 9.065, 6.657], [2.196, 9.582, 5.23], [0.921, 2.165, 13.55], [1.453, 8.596, 7.555], [3.56, 4.339, 5.613], [7.771, 7.696, 10.376], [3.37, 10.364, 7.441], [10.048, 9.124, 10.288], [4.518, 7.212, 8.338], [3.714, 2.834, 6.3], [8.192, 9.028, 13.925], [9.215, 5.788, 12.477], [0.304, 0.865, 12.834], [8.167, 4.72, 11.82], [2.929, 3.359, 12.409], [0.198, 0.14, 9.881], [5.273, 2.532, 11.672], [3.457, 1.497, 5.37], [-0.23, 10.147, 22.675], [3.274, 2.373, 22.884], [7.974, 3.41, 12.77], [5.017, 1.609, 17.002], [1.457, 3.082, 17.377], [6.773, 0.901, 24.264], [8.319, 3.762, 21.026], [6.768, 10.147, 22.677], [5.182, 6.377, 20.894], [3.359, 6.368, 19.194], [6.95, 7.734, 16.118], [5.02, 7.308, 24.695], [8.359, 7.784, 19.079], [3.272, 0.899, 24.263], [6.693, 5.086, 20.495], [6.912, 10.272, 20.591], [1.678, 2.354, 19.37], [1.521, 8.738, 23.16], [8.522, 3.491, 23.18], [8.519, 4.865, 24.649], [1.522, 2.051, 24.699], [8.23, 2.56, 19.309], [5.021, 8.738, 23.16], [-0.195, 10.108, 20.46], [-0.246, 4.891, 20.463], [3.134, 10.239, 20.622], [5.137, 0.356, 15.136], [3.343, 4.976, 20.603], [4.945, 7.725, 19.396], [6.77, 6.157, 24.274], [3.27, 6.158, 24.274], [5.007, 9.291, 21.027], [8.52, 7.307, 24.695], [5.02, 10.112, 24.627], [5.038, 3.797, 21.07], [1.519, 4.865, 24.648], [5.022, 3.49, 23.18], [4.8, 6.352, 15.274], [6.641, 8.898, 19.18], [1.707, 3.661, 21.001], [-0.23, 6.157, 24.273], [2.533, 3.709, 15.0], [3.269, 4.898, 22.694], [-0.228, 0.901, 24.263], [4.678, 7.553, 17.352], [9.098, 6.905, 17.374], [1.558, 8.902, 21.031], [-0.23, 4.899, 22.693], [5.021, 4.866, 24.648], [6.771, 4.9, 22.694], [8.694, 0.916, 20.448], [-0.229, 2.376, 22.884], [8.524, 10.11, 24.628], [1.52, 7.307, 24.693], [6.964, 10.256, 15.921], [3.271, 7.621, 22.878], [-0.23, 7.621, 22.876], [8.521, 8.736, 23.16], [8.594, 6.211, 20.367], [9.78, 10.464, 15.709], [1.523, 3.49, 23.18], [8.522, 2.05, 24.702], [6.771, 7.62, 22.877], [6.773, 2.375, 22.885], [8.82, 4.47, 18.384], [3.615, 1.263, 19.428], [1.665, 7.527, 19.285], [5.024, 2.05, 24.702], [1.522, 10.112, 24.628], [0.494, 0.543, 18.501], [8.493, 8.962, 21.0], [3.266, 10.146, 22.675], [-0.186, 8.323, 19.373], [9.211, 0.995, 13.274], [3.39, 3.655, 18.987], [8.884, 5.303, 16.929], [4.953, 2.498, 18.554], [1.417, 0.899, 20.787], [6.095, 6.546, 16.637], [6.474, 3.723, 18.923], [3.243, 8.902, 19.176], [1.342, 6.133, 20.761], [9.638, 0.386, 17.38], [4.08, 4.7, 15.397], [2.358, 7.939, 14.402], [8.745, 1.831, 17.478], [4.166, 1.585, 13.943], [8.736, 9.738, 18.155], [7.332, 5.174, 16.213], [1.72, 8.004, 17.235], [6.952, 1.23, 13.986], [8.191, 10.366, 14.748], [1.304, 4.694, 16.949], [-0.189, 4.798, 15.982], [3.142, 7.961, 16.134], [4.802, 4.138, 16.733], [-0.217, 3.013, 19.623], [6.342, 1.368, 19.527], [6.561, 6.44, 18.593], [0.811, 5.469, 18.404]]}, "run_times": ["melt and quench of 2 cells with the learned potential PET-MAD, 64 runs (172 atoms): 3,737 to 7,446 s each on 4 vCPUs (AMD EPYC, Intel Xeon).", "r²SCAN relaxation, 128 runs (172 atoms): 113 to 1,363 s each on 16 vCPUs (AMD EPYC, Intel Xeon).", "HSE06 single point, 4 runs (172 atoms): 660 to 1,230 s each on 16 vCPUs (AMD EPYC, Intel Xeon)."]}